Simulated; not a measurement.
{"formula": "Ba2InSbTe5", "space_group": "Pnma", "property": "Mössbauer parameters", "of": {"nucleus": "121Sb"}, "method": {"name": "r²SCAN+rVV10", "program": "dft", "known_error": "In our tests its isomer shifts missed 16 measured ones by 0.5 mm/s on average, and its quadrupole couplings missed 83 measured ones of various elements, three of them Sb's, by 10% in the median."}, "notes": ["The parameters are for atoms at rest. Velocities are for the γ ray of 37.13 keV. The coupling is eQVzz, for the ground level's tabulated quadrupole moment Q of −543 mb (Stone, IAEA, INDC(NDS)-0833, 2021).", "The isomer shift is against InSb, from the density at the nucleus by a straight line that is fitted to the measured shifts of 16 sites. In our tests that line put InSb itself at +0.47 mm/s, and not at zero. How well it ranks similar crystals hasn't been tested.", "Spin–orbit coupling is left out, which can move the gradients at and beside In, Sb and Te. In our tests it moved some heavy elements' by next to nothing, and Bi's in Bi₂Se₃ by over half.", "The remaining notes are on the crystal's structure and ground state.", "Without spin–orbit coupling, a narrow gap in r²SCAN+rVV10 of a compound of Sb, Te, Hg or Tl can be too wide as well as too narrow."], "structure": {"cell": {"a": 13.925, "b": 4.596, "c": 20.345}, "sites": [["Ba", "4c", 0.0509, 0.25, 0.1337], ["Ba", "4c", 0.4268, 0.25, 0.1251], ["In", "4c", 0.3228, 0.25, 0.8178], ["Sb", "4c", 0.2683, 0.25, 0.4655], ["Te", "4c", 0.092, 0.25, 0.9628], ["Te", "4c", 0.2595, 0.25, 0.6055], ["Te", "4c", 0.2904, 0.25, 0.2936], ["Te", "4c", 0.3965, 0.25, 0.9487], ["Te", "4c", 0.4992, 0.25, 0.7554]], "relaxed_in": "r²SCAN+rVV10", "starting_structure": "a measured one from the Crystallography Open Database"}, "values": {"sites": {"Sb": {"isomer_shift_mm_per_s": -6.3, "quadrupole_coupling_mm_per_s": 3.71, "Vzz_1e21_V_per_m2": -8.47, "asymmetry": 0.19, "Vzz_axis": "at 17° to its shortest bond (to Te)"}}}, "ground_state": {"method": "r²SCAN+rVV10", "program": "dft", "energy_above_hull_meV_per_atom": 0, "magnetic_order": "none"}, "notes_on_the_results": {"notes": ["By Löwdin's projections, Sb's valence shell holds 1.92 s and 2.65 p electrons, of which the p orbital along the axis of Vzz holds 0.91 electrons, and the two across it 0.87 each on average. These counts move charge from anions to cations, so they compare only between sites with like neighbours, and to about 0.03 electron. In our tests an imbalance of under 0.2 electron followed the gradient poorly. In a few test crystals an s electron was worth about −19 mm/s of shift, and a p electron +1."]}, "run_times": {"this_property": ["r²SCAN+rVV10 single point with electric field gradients (36 atoms, 32 k-points): 76 s on 16 vCPUs (AMD EPYC).", "r²SCAN+rVV10 single point (36 atoms, 32 k-points): 98 s on 16 vCPUs (AMD EPYC).", "Together these used 46 vCPU-minutes."]}}